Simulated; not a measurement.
{"material": "amorphous Si₂₄S₇₆", "family": "selector and phase-change alloys", "design": {"base": "S", "second": "Si", "second_percent": 24, "third": null, "third_percent": 0, "fourth": null, "fourth_percent": 0}, "nominal_atomic_percent": {"S": 76.0, "Si": 24.0}, "method": "One cell of this glass, which learned potentials quenched from the melt and DFT then relaxed. One cell's values scatter about the glass's. The melts were cooled under a load, which was chosen to bring six trial glasses near their measured densities. So fast a quench leaves more disorder than a real glass has, and the composition may really crystallise or unmix. VASP then calculated the cells in r²SCAN+rVV10 at one k-point, without spin. A learned potential proposes how the ions follow a strain or a field, and directions in which it slides are pinned. That can leave one cell's modulus a fifth too high. The moduli are Voigt's averages, an upper bound. Neighbours are counted within 0.4 Å of the sum of their covalent radii but not across four-membered rings, and their means are over the atoms. The mean bond length averages each kind of bond's median. The formation energy is from the elements' crystals and molecules, with no correction. The electrons' responses are plain r²SCAN's. The spectrum is of independent electrons on a finer mesh, with the empty bands raised by HSE06's shift. Tauc's line is fitted where α is 100,000 to 400,000 per cm. The index is at 1550 nm, from that spectrum alone. The index leaves out the defects' absorption, below the Tauc gap or under 0.25 eV in r²SCAN. A nearly gapless cell's index can be a fifth from the others'.", "check_against_measurements": {"summary": "Against measurements on chalcogenide films and glasses, this method's mean error, and its root-mean-square error in a change, were: density 3% low and 4% (32 cases, and 1 with no value); Young's modulus 14% low and 20% (32 cases); index 7% high and 11% (18 cases); dielectric constant κ 4% high and 24% (8 cases, and 2 with no value); Tauc gap 22% low and 29% (27 cases). Over amorphous materials of all sorts, they were 1% high and 2% for 50 bond lengths, and 1% high and 13% for 53 coordination numbers. Between like materials the Tauc gap did no better than predicting no change. There were too few cases to judge dielectric constant κ. No formation energy or thermal conductivity was compared.", "properties": {"density": {"bar": "met", "least_change_taken_as_resolved": "10%"}, "Young's modulus": {"bar": "missed, with an error in a change of 20%, against a bar of 13% and 44% for predicting no change", "least_change_taken_as_resolved": "22%"}, "refractive index": {"bar": "missed, with an error in a change of 11%, against a bar of 3.5% and 22% for predicting no change", "least_change_taken_as_resolved": "13%"}, "mean bond length": {"bar": "missed, with an error in a change of 2.7% among films, against a bar of 2% and 22% for predicting no change", "least_change_taken_as_resolved": "4%"}, "mean coordination number": {"bar": "missed, with an error in a change of 13% (15% among films), against a bar of 10% and 69% for predicting no change", "least_change_taken_as_resolved": "17%"}}, "failed": {"Tauc gap, between like materials": "an error in a change of 29%, against a bar of 9% and 24% for predicting no change"}}, "atoms_in_the_cell": {"S": 76, "Si": 24}, "density_g_per_cm3": 1.873, "youngs_modulus_gpa": 11.699, "mean_coordination": 2.48, "mean_bond_length_angstrom": 2.122, "formation_energy_ev_per_atom": -0.444, "static_dielectric_constant": 4.719, "refractive_index": 1.886, "tauc_gap_ev": 2.875, "bulk_modulus_gpa": 8.432, "shear_modulus_gpa": 4.611, "electronic_dielectric_constant": 3.735, "hse06_gap_between_levels_at_gamma_ev": 3.044, "failures": [], "structure_from_the_learned_potential": {"cubic_cell_side_angstrom": 13.989, "positions_angstrom": {"S": [[4.564, 3.138, 3.735], [11.977, 13.574, 3.311], [6.32, 0.349, 12.181], [1.371, 2.819, 9.802], [9.855, 8.502, 11.081], [0.316, 4.002, 5.557], [4.509, 2.904, 10.538], [6.767, 8.207, 13.673], [4.657, 10.167, 5.758], [7.325, 13.136, 1.027], [8.528, 2.995, 12.058], [9.017, 13.803, 9.35], [6.708, 5.0, 9.322], [3.984, 13.741, 5.338], [4.808, 4.486, 9.133], [12.404, 1.763, 0.175], [0.186, 0.759, 5.958], [13.777, 12.153, 0.038], [8.122, 11.382, 11.756], [1.567, 8.767, 6.693], [1.116, 9.538, 4.855], [0.289, 11.368, 5.328], [9.617, 2.056, 2.357], [12.702, 6.414, 11.047], [10.182, 4.713, 0.372], [2.178, 3.661, 6.433], [12.711, 3.897, 2.622], [1.995, 8.353, 0.248], [1.148, 12.421, 3.732], [7.974, 3.955, 4.589], [9.748, 6.104, 8.882], [11.03, 8.995, 4.955], [9.113, 9.906, 7.523], [12.846, 7.867, 2.181], [4.156, 0.692, 1.138], [10.08, 4.343, 12.343], [3.157, 1.827, 9.48], [2.13, 5.659, 3.598], [5.192, 6.957, 0.072], [4.066, 9.835, 12.171], [9.893, 13.866, 12.781], [9.704, 8.747, 1.609], [6.087, 2.268, 6.831], [0.506, 1.846, 11.41], [6.874, 3.754, 12.965], [12.331, 10.827, 0.573], [0.582, 5.933, 4.98], [8.917, 13.495, 4.529], [10.997, 2.172, 5.616], [5.006, 5.501, 5.899], [6.846, 6.592, 10.754], [7.499, 9.049, 8.523], [12.209, 1.208, 8.743], [11.529, 11.954, 10.28], [3.165, 13.26, 0.069], [7.092, 0.347, 3.978], [1.78, 2.107, 12.971], [6.763, 2.751, 0.805], [13.083, 9.923, 2.312], [4.242, 8.264, 8.692], [8.159, 7.036, 6.06], [3.226, 6.376, 11.482], [3.236, 11.484, 1.222], [12.346, 8.329, 8.426], [6.549, 9.714, 1.086], [10.376, 5.86, 3.568], [1.312, 6.174, 8.703], [6.472, 12.85, 7.224], [1.181, 9.003, 10.322], [0.965, 11.36, 12.531], [1.258, 3.763, 0.143], [1.152, 1.39, 2.603], [11.317, 12.753, 6.793], [6.988, 6.798, 2.797], [7.742, 10.04, 4.258], [3.198, 11.692, 8.222]], "Si": [[8.344, 6.018, 4.219], [11.024, 13.41, 8.788], [3.626, 7.887, 12.919], [7.902, 13.122, 12.988], [12.176, 0.734, 6.668], [7.787, 8.778, 2.542], [10.92, 7.884, 3.12], [11.167, 7.316, 9.895], [5.98, 3.716, 5.245], [10.436, 0.936, 3.964], [13.913, 2.656, 1.394], [3.398, 4.509, 4.888], [13.871, 7.47, 9.604], [4.55, 12.125, 6.62], [11.194, 3.075, 1.346], [8.999, 8.937, 5.608], [2.523, 10.31, 13.589], [9.681, 12.671, 11.043], [5.974, 0.387, 5.825], [6.115, 0.764, 0.268], [8.452, 7.573, 9.764], [13.942, 0.179, 3.901], [3.358, 9.728, 7.376], [2.585, 7.5, 9.791]]}}, "structure_relaxed_by_dft": {"cubic_cell_side_angstrom": 14.023, "positions_angstrom": {"S": [[4.527, 3.228, 3.737], [12.04, 13.615, 3.367], [6.276, 0.375, 12.296], [1.309, 2.862, 9.942], [9.874, 8.604, 11.042], [0.287, 4.018, 5.643], [4.478, 3.069, 10.569], [6.796, 8.204, 13.674], [4.674, 10.178, 5.709], [7.348, 13.153, 1.063], [8.476, 2.992, 12.115], [8.983, 13.812, 9.381], [6.746, 5.055, 9.364], [4.021, 13.775, 5.218], [4.846, 4.597, 9.111], [12.518, 1.725, 0.271], [0.161, 0.75, 6.061], [13.817, 12.108, 0.073], [8.085, 11.427, 11.818], [1.561, 8.812, 6.697], [1.069, 9.471, 4.826], [14.006, 11.181, 5.057], [9.718, 2.125, 2.392], [12.707, 6.473, 11.057], [10.28, 4.687, 0.338], [2.161, 3.695, 6.493], [12.833, 3.96, 2.621], [2.04, 8.407, 0.262], [1.111, 12.423, 3.802], [7.948, 3.958, 4.599], [9.766, 6.167, 8.895], [11.081, 8.912, 4.912], [9.154, 9.901, 7.477], [12.892, 7.764, 2.136], [4.177, 0.693, 1.27], [10.127, 4.244, 12.376], [3.13, 1.981, 9.541], [2.051, 5.715, 3.673], [5.228, 6.96, 0.051], [4.124, 9.888, 12.233], [9.868, 13.915, 12.816], [9.759, 8.698, 1.565], [6.037, 2.278, 6.823], [0.531, 1.786, 11.522], [6.878, 3.755, 13.095], [12.399, 10.725, 0.417], [0.506, 5.944, 5.067], [8.927, 13.549, 4.438], [11.028, 2.173, 5.634], [4.987, 5.535, 5.951], [6.885, 6.659, 10.8], [7.528, 9.064, 8.46], [12.167, 1.209, 8.798], [11.503, 11.992, 10.327], [3.138, 13.306, 0.234], [7.14, 0.453, 3.941], [1.829, 1.995, 13.066], [6.813, 2.739, 0.887], [13.115, 9.809, 2.191], [4.239, 8.369, 8.713], [8.21, 7.011, 6.031], [3.281, 6.463, 11.478], [3.297, 11.48, 1.302], [12.393, 8.367, 8.42], [6.614, 9.732, 1.04], [10.394, 5.799, 3.526], [1.325, 6.226, 8.74], [6.504, 12.872, 7.106], [1.164, 9.05, 10.366], [1.091, 11.465, 12.599], [1.4, 3.667, 0.221], [1.199, 1.395, 2.745], [11.296, 12.799, 6.824], [7.03, 6.795, 2.756], [7.81, 10.01, 4.213], [3.18, 11.775, 8.095]], "Si": [[8.363, 5.998, 4.186], [10.992, 13.437, 8.828], [3.664, 7.941, 12.951], [7.879, 13.167, 13.046], [12.174, 0.731, 6.728], [7.842, 8.764, 2.487], [10.957, 7.816, 3.074], [11.19, 7.385, 9.888], [5.942, 3.761, 5.258], [10.493, 0.953, 3.976], [0.006, 2.634, 1.476], [3.359, 4.566, 4.937], [13.906, 7.517, 9.625], [4.568, 12.163, 6.515], [11.322, 3.093, 1.381], [9.049, 8.902, 5.569], [2.592, 10.364, 13.669], [9.646, 12.707, 11.085], [5.986, 0.419, 5.772], [6.116, 0.753, 0.351], [8.472, 7.63, 9.768], [13.997, 0.176, 4.009], [3.364, 9.782, 7.329], [2.585, 7.583, 9.806]]}}, "run_times": ["melt and quench on a learned NEP in LAMMPS, and an anneal on PET-MAD-S 1.6, 6 runs (100 atoms): 703 to 1,522 s each on 4 vCPUs (AMD EPYC, Intel Xeon).", "r²SCAN+rVV10 relaxation in VASP, 6 runs (100 atoms): 220 to 1,045 s each on 16 vCPUs (AMD EPYC, Intel Xeon).", "r²SCAN response to a field in VASP, 4 runs (100 atoms): 855 to 1,956 s each on 16 vCPUs (AMD EPYC, Intel Xeon).", "r²SCAN+rVV10 force constants in VASP, 4 runs (100 atoms): 441 to 640 s each on 16 vCPUs (AMD EPYC, Intel Xeon).", "r²SCAN+rVV10 elastic constants in VASP, 5 runs (100 atoms): 710 to 1,069 s each on 16 vCPUs (AMD EPYC, Intel Xeon).", "HSE06 levels in VASP, 4 runs (100 atoms): 120 to 160 s each on 16 vCPUs (AMD EPYC, Intel Xeon).", "r²SCAN optical spectrum in VASP, 4 runs (100 atoms): 339 to 456 s each on 16 vCPUs (Intel Xeon).", "r²SCAN+rVV10 elastic constants in VASP, with no result: 796 s on 16 vCPUs (Intel Xeon)."]}